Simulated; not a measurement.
{"formula": "C8H6N2O3", "space_group": "P2_1/c", "property": "effective masses", "method": {"name": "r²SCAN+rVV10 without spin–orbit coupling or phonons, as the bare bands' conductivity masses, averaged over each edge's carriers at 300 K", "program": "The DFT code and BoltzTraP2 26.3.1"}, "notes": ["A carrier's mass is the harmonic mean over directions.", "The distance to the next band is the least at one k-point, among the states within 0.1 eV of the edge.", "A density-of-states mass gives the effective density of states at 300 K, and can lie under the conductivity mass where a band isn't parabolic.", "Values are capped at 50 mₑ. A heavier mass is only rough, and the interpolation's noise can make it far too light.", "Coordinates of k are in the reciprocal axes of the conventional cell.", "The remaining notes are on the crystal's structure and ground state.", "In a crystal of molecules, the gap in r²SCAN+rVV10 was typically 35 to 45% narrower than by G₀W₀ in our tests."], "values": {"electron_mass_mₑ": 21, "electron_masses_by_direction_mₑ": {"along c": 15, "along b": 23, "normal to the bc plane": 29}, "electron_density_of_states_mass_mₑ": 16, "effective_density_of_conduction_states_at_300_K_per_cm3": 1.6e+21, "conduction_bottom_at": "near k = (0.2, 0, 0.11)", "distance_to_the_next_conduction_band_eV": 0.0, "hole_mass_mₑ": 11, "hole_masses_by_direction_mₑ": {"along b": 4.3, "at 2° from a": 34, "at 2° from the normal to the ab plane": "over 50"}, "hole_density_of_states_mass_mₑ": 13, "effective_density_of_valence_states_at_300_K_per_cm3": 1.2e+21, "valence_top_at": "zone-boundary point k = (0.5, 0.5, 0)", "distance_to_the_next_valence_band_eV": 0.0}, "structure": {"cell": {"a": 7.073, "b": 7.105, "c": 13.698, "beta": 92.87}, "sites": [["C", "4e", 0.115, 0.2123, 0.4328], ["C", "4e", 0.1609, 0.0951, 0.8999], ["C", "4e", 0.2436, 0.1231, 0.0623], ["C", "4e", 0.2402, 0.5056, 0.4843], ["C", "4e", 0.3135, 0.0743, 0.1545], ["C", "4e", 0.3072, 0.6881, 0.4983], ["C", "4e", 0.3809, 0.6085, 0.6686], ["C", "4e", 0.3776, 0.7376, 0.5918], ["H", "4e", 0.0752, 0.6466, 0.2254], ["H", "4e", 0.1049, 0.106, 0.5729], ["H", "4e", 0.3111, 0.1717, 0.2153], ["H", "4e", 0.3032, 0.7114, 0.9386], ["H", "4e", 0.3937, 0.4986, 0.063], ["H", "4e", 0.4333, 0.6526, 0.7405], ["O", "4e", 0.0346, 0.0865, 0.3842], ["O", "4e", 0.1365, 0.633, 0.2918], ["O", "4e", 0.4481, 0.5857, 0.1113], ["N", "4e", 0.1097, 0.0502, 0.8114], ["N", "4e", 0.1707, 0.2013, 0.5295]], "relaxed_in": "r²SCAN+rVV10", "starting_structure": "a measured one from the Crystallography Open Database"}, "ground_state": {"method": "r²SCAN+rVV10", "program": "dft", "energy_above_hull_meV_per_atom": 302, "magnetic_order": "none"}, "notes_on_the_results": {"notes": ["The conduction band comes within 0.02 eV of its bottom at a point near k = (0, 0.33, 0) too.", "Holes, whose edge lies at the zone-boundary point k = (0.5, 0.5, 0): 4.29 mₑ along b, 34.0 at 2° from a and 220 at 2° from the normal to the ab plane, with a harmonic mean of 11.2. Their density-of-states mass, with all bands and valleys, is 12.9 mₑ. Two bands meet at the edge, to within 5 meV.", "The remaining notes are on the crystal's structure and ground state.", "Its volume ends 7% smaller than in the measured structure from which it began. The calculation leaves out thermal and zero-point expansion."], "on_the_method": {"known_error": "We have no test on crystals of molecules or on bands as narrow as its electrons' and holes', whose masses depend strongly on the functional, and whose real carriers often hop as small polarons."}}, "run_times": {"this_property": ["r²SCAN+rVV10 single point with band energies, 6 runs (76 atoms, 18 k-points): from 13 s (bands at 2 k-points) to 3.3 min (bands at 320 k-points) on 16 vCPUs (Intel Xeon), summing to 7.6 min.", "BoltzTraP2, band interpolation and Boltzmann transport (76 atoms, 8 bands, 195 irreducible k-points): 3 s on 4 vCPUs (AMD EPYC).", "Together these used 2.0 vCPU-hours."]}}